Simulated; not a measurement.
{"formula": "BaIrZn2In", "space_group": "P4/mmm", "property": "relaxed structure and formation energy", "method": {"name": "r²SCAN", "program": "dft", "known_error": "On alloys and other crystals with few anions or none in our tests, it missed measured formation enthalpies by 0.05 eV per atom and volumes by 1.5% on average. Its competing phases and elements may have used any of our builds. Put on one zero, their energies agreed within 0.13 meV per atom in nine of ten, but about one magnetic run in fifty ended in another state."}, "notes": ["A learned potential took the relaxation's first steps, and DFT finished it. No distortion of lower symmetry was looked for, except any that an order of spins or orbitals brings, so the crystal may be unstable against one.", "The values with spin–orbit coupling rest on a further run, with no atom moved. All the others leave it out.", "The hull is built from a list of measured and predicted phases of these elements, in the same method. Most of those were relaxed by a learned potential and then loosely by DFT, which in a few left the potential's cell as it was.", "In our tests the cohesive energies of 22 transition metals missed by 0.4 eV per atom on average, and a compound carries its elements' errors in proportion.", "The states at the Fermi level are averaged over about 0.1 eV.", "The formation energy is relative to bcc Ba, fcc Ir, hcp Zn and tetragonal In.", "Our list of phases has no other structure of this formula, so none was compared."], "structure": {"cell": {"a": 4.944, "c": 5.081}, "sites": [["Ba", "1a", 0, 0, 0], ["Ir", "1d", 0.5, 0.5, 0.5], ["Zn", "2e", 0, 0.5, 0.5], ["In", "1c", 0.5, 0.5, 0]], "relaxed_in": "r²SCAN", "before_relaxation": {"source": "a calculated one from the Alexandria database", "space_group": "P4/mmm", "cell": {"a": 5, "c": 5.125}, "sites": [["Ba", "1a", 0, 0, 0], ["Ir", "1d", 0.5, 0.5, 0.5], ["Zn", "2e", 0, 0.5, 0.5], ["In", "1c", 0.5, 0.5, 0]]}}, "values": {"formation_energy_eV_per_atom": -0.41, "energy_above_hull_meV_per_atom": 38, "cohesive_energy_eV_per_atom": 3.31, "band_gap_eV": 0.0, "states_at_fermi_level_per_eV_per_atom": 0.44, "unenhanced_sommerfeld_coefficient_mJ_per_K2_per_mol_of_atoms": 1.04, "density_g_per_cm3": 7.69, "volume_Å3_per_atom": 24.84, "magnetic_order": "none", "formation_energy_with_spin_orbit_eV_per_atom": -0.408, "band_gap_with_spin_orbit_eV": 0.0, "states_at_fermi_level_with_spin_orbit_per_eV_per_atom": 0.42, "dimensions_of_bonding": 3, "is_polar": false, "nearest_neighbours_Å": {"Ir–Zn": 2.47, "Ir–In": 2.54, "Ba–In": 3.5}, "neighbours": {"Ba": "4 In at 3.50 Å and 8 Zn at 3.54 Å [cuboctahedron]", "Ir": "4 Zn at 2.47 Å and 2 In at 2.54 Å", "Zn": "2 Ir at 2.47 Å (180° apart), 4 Zn at 3.50 Å, 4 Ba at 3.54 Å and 4 In at 3.54 Å", "In": "2 Ir at 2.54 Å (180° apart) and 4 Ba at 3.50 Å"}, "lowest_mixture_of_other_formulas": [{"formula": "BaIrZn3", "space_group": "Imma", "share_of_atoms": 0.381, "formation_energy_eV_per_atom": -0.393, "structure_is_from": "OQMD"}, {"formula": "BaIn2", "space_group": "Imma", "share_of_atoms": 0.3, "formation_energy_eV_per_atom": -0.655, "structure_is_from": "the Materials Project"}, {"formula": "Ir4Zn9", "space_group": "I4/mmm", "share_of_atoms": 0.248, "formation_energy_eV_per_atom": -0.305, "structure_is_from": "our own calculations"}, {"formula": "BaIr2", "space_group": "P4_332", "share_of_atoms": 0.071, "formation_energy_eV_per_atom": -0.362, "structure_is_by_analogy": true}], "energy_above_that_mixture_meV_per_atom": 38}, "notes_on_the_results": {"notes": ["No lower state came from starting with parallel or opposed spins."]}, "run_times": {"relaxation_and_ground_state": ["The learned potential PET-MAD, first guess at the structure, which DFT may not use (5 atoms): 12 s on 4 vCPUs (AMD EPYC).", "r²SCAN single point, 11 runs: from 6 s (5 atoms, 250 k-points, light settings) to 16 s (10 atoms, 128 k-points, spin-polarised, light settings) on 4 vCPUs (AMD EPYC), summing to 1.9 min.", "r²SCAN relaxation (5 atoms, 320 k-points, 5 steps): 15 s on 4 vCPUs (AMD EPYC).", "r²SCAN single point with band energies (5 atoms, 360 k-points, bands at 165 k-points): 13 s on 4 vCPUs (AMD EPYC).", "r²SCAN single point with density of states (5 atoms, 216 k-points, 1,728-point k-mesh for the density of states): 17 s on 4 vCPUs (AMD EPYC).", "r²SCAN+SOC single point with density of states (5 atoms, 216 k-points, 1,728-point k-mesh for the density of states): 16 s on 16 vCPUs (AMD EPYC).", "Together these used 16 vCPU-minutes."]}}